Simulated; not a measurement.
{"formula": "NaPtRhO4", "space_group": "Imma", "property": "refractive index and optical absorption", "method": {"name": "r²SCAN by independent particles, moved to HSE06's gap, without excitons, local fields, phonons or spin–orbit coupling", "program": "dft", "known_error": "In our tests on 54 crystals with direct gaps over 1.2 eV, it missed the refractive index measured below the gap by 3% on average, while Abbe numbers were about a quarter too high, and absorption near the edge was often only half the measured."}, "notes": ["If p, d or f levels of Pt form a band edge, spin–orbit coupling mixes them, which can brighten a weak or forbidden transition, though not one that parity forbids.", "If this gap lies between the filled and the empty d levels of Pt and Rh, excitations within that shell can absorb light far below it.", "The onsets share the error of HSE06's gap. In our tests on 13 compounds of Ru, Rh or Os without moments, to which it gave under 2.3 eV, HSE06's gap was always wider than the measured one, by 0.35 eV on average.", "Coordinates of k are in the reciprocal axes of the conventional cell.", "The remaining notes are on the crystal's structure and ground state.", "In our tests on compounds of Rh, Ir, Pd, Pt or Au with oxygen or a halogen, the gap in r²SCAN was typically 30 to 50% narrower than HSE06's, which may itself be too wide."], "values": {"refractive_index_at_long_wavelengths": 2.37, "electronic_permittivity": 5.61, "refractive_index_at_589_nm": 2.51, "refractive_index_at_589_nm_by_polarisation": {"along a": 2.49, "along b": 2.52, "along c": 2.53}, "birefringence_at_long_wavelengths": 0.039, "birefringence_at_589_nm": 0.041, "abbe_number": 11, "onset_of_direct_absorption_at_1_per_μm_eV": 2.93, "onset_above_band_gap_eV": 0.09, "onset_of_direct_absorption_at_10_per_μm_eV": 3.18, "direct_absorption_at_589_nm_per_μm": 0, "efficiency_of_an_ideal_solar_cell_0.5_μm_thick_by_direct_absorption_percent": 5.4}, "structure": {"cell": {"a": 6.235, "b": 6.266, "c": 8.839}, "sites": [["Na", "4e", 0, 0.25, 0.6274], ["Pt", "4a", 0, 0, 0], ["Rh", "4c", 0.25, 0.25, 0.25], ["O", "8h", 0, 0.0389, 0.2286], ["O", "8i", 0.2079, 0.25, 0.0188]], "relaxed_in": "r²SCAN", "starting_structure": "a calculated one from the Alexandria database"}, "ground_state": {"method": "r²SCAN", "program": "dft", "energy_above_hull_meV_per_atom": 2, "magnetic_order": "none"}, "notes_on_the_results": {"notes": ["Every transition is moved up by 1.39 eV, which makes the least direct gap 2.88 eV, as in HSE06. The band gap in HSE06 is 2.84 eV, and without phonons nothing is absorbed between the two.", "The transition across r²SCAN's least direct gap, at a point near k = (0.44, 0.38, 0), is forbidden or nearly so: its Kane energy 2|p|²/m is under 0.01 eV. No transition at that point up to 3.0 eV higher has a mean Kane energy of 1 eV.", "The polarisations' onsets lie close together: their spread, from where one reaches 1 per μm to where all do, is 0.07 eV.", "Up to 10 eV, the mean ε₂, smoothed by 0.1 eV, has peaks of 4.7 at 4.0 eV and 9.0 at 7.4 eV.", "Sunlight (AM1.5G) offers 2.8 mA/cm² above the band gap of 2.84 eV, of which a film 500 nm thick on a mirror, with no reflection at its front, absorbs 2.3. With only the radiative loss of a perfect absorber with that gap, a film's efficiency would be 5.4%.", "Spin–orbit coupling, which is left out, widens the band gap by 0.06 eV, but hardly changes the least direct one."]}, "run_times": {"this_property": ["HSE06 single point with band energies (14 atoms, 108 k-points, bands at 6 k-points): 15 s on 16 vCPUs (AMD EPYC).", "r²SCAN single point with independent-particle optics (14 atoms, 5×5×5 k-mesh, 128 bands, k·p interpolation between the k-points): 1.8 min on 4 vCPUs (Intel Xeon).", "r²SCAN single point with independent-particle optics (14 atoms, 5×5×5 k-mesh, 1 k-point for the optics, 39 empty bands): 26 s on 4 vCPUs (Intel Xeon).", "Together these used 13 vCPU-minutes."]}}